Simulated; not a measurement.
{"formula": "Sr2B5O9(OH)·H2O", "space_group": "P1", "property": "point defect", "of": {"defect": "Be on B's site", "site": ["B", "1a", 0.353, 0.1617, 0.4163]}, "method": {"name": "HSE06 supercell at one k-point, with the atoms held where r²SCAN left them after a search in PBEsol, and corrected for its size", "program": "VASP 6.6.1, with our DFT code for the band gap and the permittivities, and pydefect 0.10.1 for the correction"}, "notes": ["This Be has no valence electron left to give once the defect's charge is −1, so at +1 the further holes are on the host's atoms. Only the nearest neighbours are listed, so longer bonds may be left out.", "The remaining notes are on the crystal's structure and ground state.", "The gap in r²SCAN is typically 20 to 30% too narrow, by our tests."], "caution": "Some of these results are doubtful; see the notes after them.", "values": {"host_band_gap_eV": 6.95, "stable_charges": null, "transition_levels": [{"charges": "+1/0", "above_valence_band_eV": null, "below_conduction_band_eV": null}, {"charges": "0/-1", "above_valence_band_eV": 1.22, "below_conduction_band_eV": 5.74}]}, "structure": {"cell": {"a": 6.495, "b": 6.512, "c": 11.329, "alpha": 88.33, "beta": 86.12, "gamma": 61.37}, "sites": [["Sr", "1a", 0, 0, 0], ["Sr", "1a", 0.0033, 0.813, 0.4759], ["Sr", "1a", 0.4132, 0.9532, 0.6879], ["Sr", "1a", 0.4126, 0.4544, 0.1946], ["H", "1a", 0.925, 0.6468, 0.7259], ["H", "1a", 0.9633, 0.2597, 0.2273], ["H", "1a", 0.8685, 0.2076, 0.7617], ["H", "1a", 0.8976, 0.7481, 0.2353], ["H", "1a", 0.9232, 0.9395, 0.7349], ["H", "1a", 0.9198, 1.0316, 0.233], ["B", "1a", 0.3119, 0.3432, 0.9563], ["B", "1a", 0.353, 0.1617, 0.4163], ["B", "1a", 0.4028, 0.4138, 0.7477], ["B", "1a", 0.4158, 0.9181, 0.2393], ["B", "1a", 0.4949, 0.6029, 0.9089], ["B", "1a", 0.493, 0.4109, 0.5218], ["B", "1a", 0.5301, 0.9153, 0.0144], ["B", "1a", 0.5754, 0.7247, 0.4329], ["B", "1a", 0.8715, 0.5236, 0.9949], ["B", "1a", 0.9055, 0.3313, 0.4746], ["O", "1a", 0.0163, 0.7919, 0.2487], ["O", "1a", 0.0963, 0.3571, 0.0148], ["O", "1a", 0.1381, 0.1691, 0.4789], ["O", "1a", 0.3097, 0.3139, 0.8276], ["O", "1a", 0.3185, 0.5623, 0.9772], ["O", "1a", 0.3363, 0.1367, 0.2852], ["O", "1a", 0.3727, 0.372, 0.4266], ["O", "1a", 0.3987, 0.3584, 0.6333], ["O", "1a", 0.4004, 0.881, 0.1228], ["O", "1a", 0.4413, 0.8475, 0.9156], ["O", "1a", 0.441, 0.6571, 0.5192], ["O", "1a", 0.497, 0.5499, 0.7811], ["O", "1a", 0.5033, 0.7252, 0.3109], ["O", "1a", 0.5109, 0.1457, 0.0079], ["O", "1a", 0.5511, 0.9525, 0.4603], ["O", "1a", 0.7306, 0.4449, 0.9512], ["O", "1a", 0.7499, 0.2541, 0.5118], ["O", "1a", 0.7867, 0.7529, 0.0234], ["O", "1a", 0.8305, 0.5535, 0.4344], ["O", "1a", 0.8507, 0.2111, 0.2076], ["O", "1a", 0.8512, 0.7934, 0.6846], ["O", "1a", 0.9887, 0.0471, 0.7706]], "relaxed_in": "r²SCAN", "starting_structure": "a measured one from the Crystallography Open Database"}, "ground_state": {"method": "r²SCAN", "program": "our DFT code", "energy_above_hull_meV_per_atom": 0, "magnetic_order": "none"}, "notes_on_the_results": {"notes": ["Charges from +3 to −1 were calculated, in a supercell of 126 atoms whose images lie 11.2 Å apart. There, at one mean-value k-point, away from Γ, VASP relaxed 15 defect structures with PBEsol, and then, with r²SCAN, the best at each charge that the defect held. A relaxation stops, often at its first step in the second functional, once it is predicted to gain under 4 meV more in the first or 8 meV in the second, and that gain is counted. One that runs out of steps may have up to 50 meV left. The size correction (after Kumagai and Oba) uses a static permittivity of 6.6 to 8.7 by axis. Of three sites it is on the one that is lowest at a charge of −1, by 0.08 and 0.53 eV in PBEsol. Its other charges were started only there, and on another site its levels may differ. Of the ten sites that B has, only three were calculated.", "VASP then ran HSE06 on three of the defect's structures and on the perfect cell, with the atoms held. Those are the states that were stable in r²SCAN or might become so, and the hybrid hasn't tested any other charge. The valence-band top is the perfect cell's highest level, moved by r²SCAN's step from its k-point to the true top, and the gap of 7.0 eV is HSE06's by our DFT code.", "The study in r²SCAN has these doubts. At a charge of +1, but for the move of the valence-band top to HSE06's, holes are bound hardly more deeply than in the perfect crystal, if at all, and may lie on the host. So that charge isn't counted. Whether a charge more positive than 0 is stable isn't known, since that turns on an energy that this method can't give. The hybrid ran only on its structures, so a level beside a charge of +1 isn't settled here either.", "As the Fermi level rises through the gap, the defect's charge seems to go from +1 to 0, then −1. (+1/0) isn't settled, and came out 1.02 eV above the valence-band top and 5.94 eV below the conduction-band bottom. (0/−1) lies 1.22 eV above the valence-band top and 5.74 eV below the conduction-band bottom.", "Counting from the valence-band top, the study from r²SCAN's energies, in the same gap, has (+1/0) at 0.76 eV; (0/−1) at 1.41 eV. Not all of that study's levels are settled.", "At a charge of −1, it has 4 O at 1.58 to 1.66 Å, where B had 4 O at 1.44 to 1.52 Å. At a charge of 0, with one unpaired electron and 63% of the atoms' spin on one O, it has 4 O at 1.58 to 1.64 Å, where B had 4 O at 1.44 to 1.52 Å. At a charge of +1, it has 4 O at 1.54 to 1.69 Å, where B had 4 O at 1.44 to 1.52 Å, and two O have formed a bond of 1.51 Å.", "At a charge of +1, HSE06 leaves a force of 0.8 eV/Å, net of any in the perfect cell, on an atom, so that state might gain up to some tenths of an eV by relaxing.", "HSE06 often makes so wide a gap too narrow, by a few tenths of an eV or, in the widest, by over 2 eV, so levels may lie further from one edge or both than is given, and one just inside the true gap may be missed.", "Another form of this crystal is 4 meV per atom lower, so this one may be unstable to a distortion that this supercell can't hold."], "on_the_method": {"known_error": "Only two deep acceptors' levels were checked, which were 0.06 and 0.13 eV deeper than measured."}}, "run_times": {"this_property": ["Our DFT code, r²SCAN single point (42 atoms, 24 k-points): 6 s on 16 vCPUs (AMD EPYC).", "Our DFT code, HSE06 single point with band energies (42 atoms, 18 k-points, bands at 2 k-points): 2.1 min on 16 vCPUs (AMD EPYC).", "Our DFT code, r²SCAN single point with band energies (42 atoms, 60 k-points, bands at 4 k-points): 10 s on 16 vCPUs (AMD EPYC).", "Our DFT code, r²SCAN DFPT Γ-point phonons, permittivity and Born charges with their ground state (42 atoms, 24 k-points, further k-points of its own for the field's response): 2.0 min on 16 vCPUs (AMD EPYC).", "pydefect, finite-size charge corrections, 17 runs: 2 to 3 s each on 4 vCPUs (AMD EPYC), summing to 41 s.", "Its runs, timed or not, include those on the perfect crystal, and the semilocal search for the defect's structures."]}}